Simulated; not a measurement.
{"series": "added H (3/2 for each (1×1) cell), on bare B2 (110) faces of the class: metal", "what_changes": "the material, and with it the slab's cell and thickness", "about": "These values are gathered from the members' own records, and the series may have further members that aren't given here. A pair of members is compared in the methods that have both. The methods disagree on it if two put it in opposite orders, each by more than any stated margin, and it's otherwise too close to tell if one is within that margin. Signs are counted likewise. A percentage is null where the mean size is within the margin. Agreement between methods doesn't show that they're right.", "quantities": [{"quantity": "the mean energy of 1/2 H₂(g) → H(surface), in eV", "methods_and_checks": ["r²SCAN+rVV10, on the lowest structures that a search on learned potentials and DFT's relaxations found. A mean or a change counts from the starting surface. RPBE and rev-vdW-DF2 are single points on the r²SCAN+rVV10 structures and lattice, and of those only rev-vdW-DF2 has dispersion. The cell keeps the untreated lattice, so a modified layer can be strained. Energies have no zero-point, thermal or spin–orbit terms, and none is a barrier. Against measurements, r²SCAN+rVV10 overbound atoms on metals by a mean 12% of their bonds (28% for halogens), where RPBE erred by 5%, and its shifts of levels were off by 38%. Both missed our marks."], "members": [{"member": "bare NiAl(110), at 13.0 per nm²", "note": "The added atoms lie on the surface, and break none of its back bonds.", "r²SCAN+rVV10": -0.28, "RPBE": -0.04, "rev-vdW-DF2": -0.16}, {"member": "bare RuAl(110), at 12.0 per nm²", "note": "The added atoms lie on the surface, and break none of its back bonds. Its own record lists a doubt.", "r²SCAN+rVV10": -0.71, "RPBE": -0.46, "rev-vdW-DF2": -0.59}], "agreement": {"margin": 0.03, "all methods": {"on_each_member's_sign": {"agree": 2, "disagree": 0}, "on_each_pair's_order": {"agree": 1, "disagree": 0}}, "RPBE against r²SCAN+rVV10": {"on_each_member's_sign": {"agree": 2, "disagree": 0}, "on_each_pair's_order": {"agree": 1, "disagree": 0}, "mean_difference": 0.245, "mean_absolute_difference_as_percent_of_the_mean_size": 49.5, "mean_absolute_difference_in_changes_between_members_as_percent_of_their_mean_size": 2.3}, "rev-vdW-DF2 against r²SCAN+rVV10": {"on_each_member's_sign": {"agree": 2, "disagree": 0}, "on_each_pair's_order": {"agree": 1, "disagree": 0}, "mean_difference": 0.12, "mean_absolute_difference_as_percent_of_the_mean_size": 24.2, "mean_absolute_difference_in_changes_between_members_as_percent_of_their_mean_size": 0.0}}}, {"quantity": "the change of the work function, in eV", "methods_and_checks": ["r²SCAN+rVV10, on the lowest structures that a search on learned potentials and DFT's relaxations found. A mean or a change counts from the starting surface. RPBE and rev-vdW-DF2 are single points on the r²SCAN+rVV10 structures and lattice, and of those only rev-vdW-DF2 has dispersion. The cell keeps the untreated lattice, so a modified layer can be strained. Energies have no zero-point, thermal or spin–orbit terms, and none is a barrier. Against measurements, r²SCAN+rVV10 overbound atoms on metals by a mean 12% of their bonds (28% for halogens), where RPBE erred by 5%, and its shifts of levels were off by 38%. Both missed our marks."], "members": [{"member": "bare NiAl(110), at 13.0 per nm²", "r²SCAN+rVV10": -0.38, "RPBE": -0.31, "rev-vdW-DF2": -0.28}, {"member": "bare RuAl(110), at 12.0 per nm²", "note": "Its own record lists a doubt.", "r²SCAN+rVV10": 0.1, "RPBE": 0.14, "rev-vdW-DF2": 0.12}], "agreement": {"margin": 0.03, "all methods": {"on_each_member's_sign": {"agree": 2, "disagree": 0}, "on_each_pair's_order": {"agree": 1, "disagree": 0}}, "RPBE against r²SCAN+rVV10": {"on_each_member's_sign": {"agree": 2, "disagree": 0}, "on_each_pair's_order": {"agree": 1, "disagree": 0}, "mean_difference": 0.055, "mean_absolute_difference_as_percent_of_the_mean_size": 22.9, "mean_absolute_difference_in_changes_between_members_as_percent_of_their_mean_size": 6.2}, "rev-vdW-DF2 against r²SCAN+rVV10": {"on_each_member's_sign": {"agree": 2, "disagree": 0}, "on_each_pair's_order": {"agree": 1, "disagree": 0}, "mean_difference": 0.06, "mean_absolute_difference_as_percent_of_the_mean_size": 25.0, "mean_absolute_difference_in_changes_between_members_as_percent_of_their_mean_size": 16.7}}}]}